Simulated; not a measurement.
{"material": "β-Al₀.₅Ga₁.₅O₃/β-Al₀.₅In₀.₂₅Ga₁.₂₅O₃ on β-Ga₂O₃(010)", "family": "junctions of β-Ga₂O₃'s alloys", "design": {"substrate": "beta-Ga2O3", "face": "010", "first": "beta-Al0.5Ga1.5O3", "second": "beta-Al0.5In0.25Ga1.25O3"}, "junction": "β-Al₀.₅Ga₁.₅O₃/β-Al₀.₅In₀.₂₅Ga₁.₂₅O₃ on β-Ga₂O₃(010)", "structure": "β-gallia", "substrate": "β-Ga₂O₃", "face": "(010)", "method": {"program": "dft", "version": "0.2.0 for most permittivities and relaxations of superlattices", "settings": "PAW at 520 eV. Each layer is relaxed in r²SCAN as a strained bulk crystal. Its band edges are those of a dielectric-dependent hybrid, which is PBE0 with its share of exact exchange set once to the inverse of the layer's electronic permittivity in r²SCAN. r²SCAN adds the shifts from a finer k-mesh and from spin–orbit coupling. The potentials at the atoms of an r²SCAN superlattice line up the two layers, whose middles are held while the interfaces relax, and the barriers are the mean of its two interfaces'."}, "check_against_measurements": {"summary": "The barrier for electrons was compared with 10 measured junctions of β-(Al,Ga)₂O₃ on β-Ga₂O₃ (Bhuiyan et al., 2020, 2021 and 2023; Wakabayashi et al., 2018), each a valence offset from photoemission plus measured gaps, with up to 52% Al, which was rounded to eighths. Its mean error was 0.07 eV in a value and 0.12 eV in a change between two junctions, but nine of the ten come from one laboratory and are uncertain by 0.15 to 0.2 eV, and four are on (100), which isn't offered here since its calculated value depends by up to 0.2 eV on where the alloy's cell is cut. The barrier for holes, on which the type of alignment rests, failed its check, and the face's effect, alloys with In or more Al, other substrates and the gaps are unchecked.", "properties": {"barrier for electrons": {"bar": "met", "least_change_taken_as_resolved": "0.2 eV"}}, "failed": {"barrier for holes": "an error in a change of 0.133 eV, against a bar of 0.06 and 0.125 for predicting no change"}}, "warnings": "An alloy is one small ordered cell, the interfaces are undoped, and the atoms don't vibrate. Whether a layer could be grown, or would relax its strain, separate or take another structure, is untested.", "definitions": "The barrier for electrons is the second layer's conduction edge less the first's, and that for holes is the first's valence edge less the second's. Of the four methods, the last is the result, and the only one that the check against measurements speaks of. The substrate only sets the lattice in the plane. Strain is positive under tension, against a lattice that in an alloy is interpolated linearly between calculated ones.", "barriers_from_the_first_layer_into_the_second_eV": {"r²SCAN": {"electrons": -0.209, "holes": -0.017}, "HSE06": {"electrons": -0.226, "holes": -0.025}, "dielectric-dependent hybrid": {"electrons": -0.234, "holes": -0.035}, "that hybrid with spin–orbit coupling": {"electrons": -0.234, "holes": -0.034}}, "calculated_alignment": "between straddling and staggered, as one barrier is under 0.1 eV", "layers": [{"material": "β-Al₀.₅Ga₁.₅O₃", "is_an_ordered_model_of_an_alloy": true, "strains_along_the_cell_vectors_in_the_plane_percent": [0.83, 0.92], "principal_strains_in_the_plane_percent": [0.82, 0.96], "strain_along_the_growth_percent": -0.83, "mean_bonds_A": {"Al–O": 1.945, "Ga–O": 1.995, "Ga–O in tetrahedra": 1.848}, "electronic_permittivity_r2scan": 3.57, "share_of_exact_exchange": 0.28, "orbitals_of_the_edges_r2scan": {"valence": {"O 2p": 0.983, "Ga 4p": 0.006, "Ga 3d": 0.006}, "conduction": {"O 2s": 0.303, "O 2p": 0.046, "Al 3s": 0.075, "Ga 4s": 0.559, "Ga 4p": 0.016}}, "gap_eV": {"r²SCAN": 3.278, "HSE06": 4.406, "dielectric-dependent hybrid": 5.439, "that hybrid with spin–orbit coupling": 5.44}, "structure_before_relaxing_A": {"symbols": ["O", "O", "O", "O", "O", "O", "O", "O", "O", "O", "O", "O", "Al", "Al", "Ga", "Ga", "Ga", "Ga", "Ga", "Ga"], "cell": [[5.809, 0.0, 0.0], [-2.925066, 11.899769, 0.0], [0.0, 0.0, 2.991042]], "positions": [[0.156354, 1.963462, 0.0], [2.764431, 2.05866, 0.0], [0.04208, 5.902285, 0.0], [2.841854, 5.997484, 0.0], [0.119503, 9.841109, 0.0], [2.72758, 9.936307, 0.0], [4.304387, 0.047599, 1.495521], [1.582036, 3.891225, 1.495521], [4.190113, 3.986423, 1.495521], [-1.306179, 7.913346, 1.495521], [1.301898, 8.008545, 1.495521], [-1.420453, 11.85217, 1.495521], [2.990452, 4.045922, 0.0], [-0.106518, 7.853848, 0.0], [1.356015, 1.903963, 1.495521], [1.527919, 9.995806, 1.495521], [4.354899, 1.070979, 0.0], [-1.470965, 10.82879, 0.0], [-0.008432, 4.878905, 1.495521], [2.892366, 7.020864, 1.495521]]}, "structure_after_relaxing_A": {"symbols": ["O", "O", "O", "O", "O", "O", "O", "O", "O", "O", "O", "O", "Al", "Al", "Ga", "Ga", "Ga", "Ga", "Ga", "Ga"], "cell": [[5.809, 0.0, 0.0], [-2.925066, 11.899769, 0.0], [0.0, 0.0, 2.982012]], "positions": [[0.155898, 1.981749, 0.0], [2.794061, 2.137197, 0.0], [0.035914, 5.950538, 0.0], [2.84802, 5.949231, 0.0], [0.089873, 9.762572, 0.0], [2.728036, 9.91802, 0.0], [4.297626, 0.031885, 1.491006], [1.61184, 3.928555, 1.491006], [4.146273, 4.044425, 1.491006], [-1.262339, 7.855344, 1.491006], [1.272094, 7.971214, 1.491006], [-1.413692, 11.867884, 1.491006], [2.977465, 4.0897, 0.0], [-0.093531, 7.810069, 0.0], [1.386395, 1.920402, 1.491006], [1.497539, 9.979367, 1.491006], [4.353545, 1.100213, 0.0], [-1.469611, 10.799557, 0.0], [-0.017654, 4.879998, 1.491006], [2.901588, 7.019771, 1.491006]]}}, {"material": "β-Al₀.₅In₀.₂₅Ga₁.₂₅O₃", "is_an_ordered_model_of_an_alloy": true, "strains_along_the_cell_vectors_in_the_plane_percent": [-0.09, -0.57], "principal_strains_in_the_plane_percent": [-0.87, 0.04], "strain_along_the_growth_percent": 0.02, "mean_bonds_A": {"In–O": 2.13, "Ga–O": 1.994, "Al–O": 1.953, "Ga–O in tetrahedra": 1.843}, "electronic_permittivity_r2scan": 3.59, "share_of_exact_exchange": 0.279, "orbitals_of_the_edges_r2scan": {"valence": {"O 2p": 0.983, "Ga 3d": 0.01}, "conduction": {"O 2s": 0.295, "O 2p": 0.065, "In 5s": 0.134, "Ga 4s": 0.417, "Ga 4p": 0.007, "Al 3s": 0.076}}, "gap_eV": {"r²SCAN": 3.052, "HSE06": 4.154, "dielectric-dependent hybrid": 5.17, "that hybrid with spin–orbit coupling": 5.172}, "structure_before_relaxing_A": {"symbols": ["O", "O", "O", "O", "O", "O", "O", "O", "O", "O", "O", "O", "In", "Ga", "Al", "Al", "Ga", "Ga", "Ga", "Ga"], "cell": [[5.809, 0.0, 0.0], [-2.925066, 11.899769, 0.0], [0.0, 0.0, 3.061664]], "positions": [[0.156354, 1.963462, 0.0], [2.764431, 2.05866, 0.0], [0.04208, 5.902285, 0.0], [2.841854, 5.997484, 0.0], [0.119503, 9.841109, 0.0], [2.72758, 9.936307, 0.0], [4.304387, 0.047599, 1.530832], [1.582036, 3.891225, 1.530832], [4.190113, 3.986423, 1.530832], [-1.306179, 7.913346, 1.530832], [1.301898, 8.008545, 1.530832], [-1.420453, 11.85217, 1.530832], [2.990452, 4.045922, 0.0], [-0.106518, 7.853848, 0.0], [1.356015, 1.903963, 1.530832], [1.527919, 9.995806, 1.530832], [4.354899, 1.070979, 0.0], [-1.470965, 10.82879, 0.0], [-0.008432, 4.878905, 1.530832], [2.892366, 7.020864, 1.530832]]}, "structure_after_relaxing_A": {"symbols": ["O", "O", "O", "O", "O", "O", "O", "O", "O", "O", "O", "O", "In", "Ga", "Al", "Al", "Ga", "Ga", "Ga", "Ga"], "cell": [[5.809, 0.0, 0.0], [-2.925066, 11.899769, 0.0], [0.0, 0.0, 3.05456]], "positions": [[0.168385, 1.797324, 0.0], [2.676492, 1.885852, -0.0], [0.101921, 5.971237, 0.0], [2.877726, 6.171885, 0.0], [0.150433, 9.895926, 0.0], [2.669396, 9.965384, -0.0], [4.296772, -0.034279, 1.52728], [1.455451, 3.747541, 1.52728], [4.353559, 3.930125, 1.52728], [-1.253435, 7.993791, 1.52728], [1.32142, 8.135084, 1.52728], [-1.465268, 11.826203, 1.52728], [2.962208, 4.046652, -0.0], [-0.058073, 7.921743, 0.0], [1.294874, 1.770727, 1.52728], [1.508386, 10.041201, 1.52728], [4.322955, 0.992035, -0.0], [-1.496774, 10.805532, -0.0], [0.034747, 4.939457, 1.52728], [2.918167, 7.19427, 1.52728]]}}], "superlattice": {"thicknesses_A": {"β-Al₀.₅Ga₁.₅O₃": 10.4, "β-Al₀.₅In₀.₂₅Ga₁.₂₅O₃": 10.7}, "atoms_held": [2, 5, 9, 12, 16, 19, 22, 25, 29, 32, 36, 39, 44, 47, 50, 53, 58, 61, 64, 67, 71, 74, 78, 81, 85, 88, 93, 96, 100, 103, 107, 110, 113, 116, 121, 124, 127, 130, 135, 138], "structure_before_relaxing_A": {"symbols": ["O", "O", "O", "O", "O", "O", "O", "O", "O", "O", "O", "O", "O", "O", "O", "O", "O", "O", "O", "O", "O", "O", "O", "O", "O", "O", "O", "O", "O", "O", "O", "O", "O", "O", "O", "O", "O", "O", "O", "O", "O", "O", "Al", "Al", "Al", "Al", "Al", "Al", "Al", "Ga", "Ga", "Ga", "Ga", "Ga", "Ga", "Ga", "Ga", "Ga", "Ga", "Ga", "Ga", "Ga", "Ga", "Ga", "Ga", "Ga", "Ga", "Ga", "Ga", "Ga", "O", "O", "O", "O", "O", "O", "O", "O", "O", "O", "O", "O", "O", "O", "O", "O", "O", "O", "O", "O", "O", "O", "O", "O", "O", "O", "O", "O", "O", "O", "O", "O", "O", "O", "O", "O", "O", "O", "O", "O", "O", "O", "In", "In", "In", "Ga", "Ga", "Ga", "Ga", "Al", "Al", "Al", "Al", "Al", "Al", "Al", "Ga", "Ga", "Ga", "Ga", "Ga", "Ga", "Ga", "Ga", "Ga", "Ga", "Ga", "Ga", "Ga", "Ga"], "cell": [[5.809, 0.0, 0.0], [-2.925066, 11.899769, 0.0], [0.0, 0.0, 21.128002]], "positions": [[0.155898, 1.981749, 0.0], [0.155898, 1.981749, 2.982012], [0.155898, 1.981749, 5.964024], [0.155898, 1.981749, 8.946036], [2.794061, 2.137197, 2.982012], [2.794061, 2.137197, 5.964024], [2.794061, 2.137197, 8.946036], [0.035914, 5.950538, 0.0], [0.035914, 5.950538, 2.982012], [0.035914, 5.950538, 5.964024], [0.035914, 5.950538, 8.946036], [2.84802, 5.949231, 2.982012], [2.84802, 5.949231, 5.964024], [2.84802, 5.949231, 8.946036], [0.089873, 9.762572, 0.0], [0.089873, 9.762572, 2.982012], [0.089873, 9.762572, 5.964024], [0.089873, 9.762572, 8.946036], [2.728036, 9.91802, 2.982012], [2.728036, 9.91802, 5.964024], [2.728036, 9.91802, 8.946036], [4.297626, 0.031885, 1.491006], [4.297626, 0.031885, 4.473018], [4.297626, 0.031885, 7.45503], [1.61184, 3.928555, 1.491006], [1.61184, 3.928555, 4.473018], [1.61184, 3.928555, 7.45503], [1.61184, 3.928555, 10.437042], [4.146273, 4.044425, 1.491006], [4.146273, 4.044425, 4.473018], [4.146273, 4.044425, 7.45503], [-1.262339, 7.855344, 1.491006], [-1.262339, 7.855344, 4.473018], [-1.262339, 7.855344, 7.45503], [-1.262339, 7.855344, 10.437042], [1.272094, 7.971214, 1.491006], [1.272094, 7.971214, 4.473018], [1.272094, 7.971214, 7.45503], [-1.413692, 11.867884, 1.491006], [-1.413692, 11.867884, 4.473018], [-1.413692, 11.867884, 7.45503], [-1.413692, 11.867884, 10.437042], [2.977465, 4.0897, 0.0], [2.977465, 4.0897, 2.982012], [2.977465, 4.0897, 5.964024], [2.977465, 4.0897, 8.946036], [-0.093531, 7.810069, 2.982012], [-0.093531, 7.810069, 5.964024], [-0.093531, 7.810069, 8.946036], [1.386395, 1.920402, 1.491006], [1.386395, 1.920402, 4.473018], [1.386395, 1.920402, 7.45503], [1.497539, 9.979367, 1.491006], [1.497539, 9.979367, 4.473018], [1.497539, 9.979367, 7.45503], [1.497539, 9.979367, 10.437042], [4.353545, 1.100213, 0.0], [4.353545, 1.100213, 2.982012], [4.353545, 1.100213, 5.964024], [4.353545, 1.100213, 8.946036], [-1.469611, 10.799557, 2.982012], [-1.469611, 10.799557, 5.964024], [-1.469611, 10.799557, 8.946036], [-0.017654, 4.879998, 1.491006], [-0.017654, 4.879998, 4.473018], [-0.017654, 4.879998, 7.45503], [2.901588, 7.019771, 1.491006], [2.901588, 7.019771, 4.473018], [2.901588, 7.019771, 7.45503], [2.901588, 7.019771, 10.437042], [0.168385, 1.797324, 11.964322], [0.168385, 1.797324, 15.018882], [0.168385, 1.797324, 18.073442], [2.676492, 1.885852, 11.964322], [2.676492, 1.885852, 15.018882], [2.676492, 1.885852, 18.073442], [2.676492, 1.885852, 0.0], [0.101921, 5.971237, 11.964322], [0.101921, 5.971237, 15.018882], [0.101921, 5.971237, 18.073442], [2.877726, 6.171885, 11.964322], [2.877726, 6.171885, 15.018882], [2.877726, 6.171885, 18.073442], [2.877726, 6.171885, 0.0], [0.150433, 9.895926, 11.964322], [0.150433, 9.895926, 15.018882], [0.150433, 9.895926, 18.073442], [2.669396, 9.965384, 11.964322], [2.669396, 9.965384, 15.018882], [2.669396, 9.965384, 18.073442], [2.669396, 9.965384, 0.0], [1.371706, 11.86549, 10.437042], [1.371706, 11.86549, 13.491602], [1.371706, 11.86549, 16.546162], [1.371706, 11.86549, 19.600722], [1.455451, 3.747541, 13.491602], [1.455451, 3.747541, 16.546162], [1.455451, 3.747541, 19.600722], [4.353559, 3.930125, 10.437042], [4.353559, 3.930125, 13.491602], [4.353559, 3.930125, 16.546162], [4.353559, 3.930125, 19.600722], [-1.253435, 7.993791, 13.491602], [-1.253435, 7.993791, 16.546162], [-1.253435, 7.993791, 19.600722], [1.32142, 8.135084, 10.437042], [1.32142, 8.135084, 13.491602], [1.32142, 8.135084, 16.546162], [1.32142, 8.135084, 19.600722], [-1.465268, 11.826203, 13.491602], [-1.465268, 11.826203, 16.546162], [-1.465268, 11.826203, 19.600722], [2.962208, 4.046652, 11.964322], [2.962208, 4.046652, 15.018882], [2.962208, 4.046652, 18.073442], [-0.058073, 7.921743, 11.964322], [-0.058073, 7.921743, 15.018882], [-0.058073, 7.921743, 18.073442], [-0.058073, 7.921743, 0.0], [1.294874, 1.770727, 10.437042], [1.294874, 1.770727, 13.491602], [1.294874, 1.770727, 16.546162], [1.294874, 1.770727, 19.600722], [1.508386, 10.041201, 13.491602], [1.508386, 10.041201, 16.546162], [1.508386, 10.041201, 19.600722], [4.322955, 0.992035, 11.964322], [4.322955, 0.992035, 15.018882], [4.322955, 0.992035, 18.073442], [-1.496774, 10.805532, 11.964322], [-1.496774, 10.805532, 15.018882], [-1.496774, 10.805532, 18.073442], [-1.496774, 10.805532, 0.0], [0.034747, 4.939457, 10.437042], [0.034747, 4.939457, 13.491602], [0.034747, 4.939457, 16.546162], [0.034747, 4.939457, 19.600722], [2.918167, 7.19427, 13.491602], [2.918167, 7.19427, 16.546162], [2.918167, 7.19427, 19.600722]]}, "structure_after_relaxing_A": {"symbols": ["O", "O", "O", "O", "O", "O", "O", "O", "O", "O", "O", "O", "O", "O", "O", "O", "O", "O", "O", "O", "O", "O", "O", "O", "O", "O", "O", "O", "O", "O", "O", "O", "O", "O", "O", "O", "O", "O", "O", "O", "O", "O", "Al", "Al", "Al", "Al", "Al", "Al", "Al", "Ga", "Ga", "Ga", "Ga", "Ga", "Ga", "Ga", "Ga", "Ga", "Ga", "Ga", "Ga", "Ga", "Ga", "Ga", "Ga", "Ga", "Ga", "Ga", "Ga", "Ga", "O", "O", "O", "O", "O", "O", "O", "O", "O", "O", "O", "O", "O", "O", "O", "O", "O", "O", "O", "O", "O", "O", "O", "O", "O", "O", "O", "O", "O", "O", "O", "O", "O", "O", "O", "O", "O", "O", "O", "O", "O", "O", "In", "In", "In", "Ga", "Ga", "Ga", "Ga", "Al", "Al", "Al", "Al", "Al", "Al", "Al", "Ga", "Ga", "Ga", "Ga", "Ga", "Ga", "Ga", "Ga", "Ga", "Ga", "Ga", "Ga", "Ga", "Ga"], "cell": [[5.809, 0.0, 0.0], [-2.925066, 11.899769, 0.0], [0.0, 0.0, 21.128002]], "positions": [[0.179623, 1.880052, -0.093827], [0.159264, 1.972014, 2.960481], [0.155898, 1.981749, 5.964024], [0.193597, 1.893471, 9.013295], [2.788155, 2.128269, 2.972708], [2.794061, 2.137197, 5.964024], [2.769505, 2.092863, 8.984753], [0.058881, 5.941334, -0.002238], [0.034176, 5.951311, 2.975795], [0.035914, 5.950538, 5.964024], [0.058691, 5.991024, 8.92912], [2.834281, 5.936239, 2.982206], [2.84802, 5.949231, 5.964024], [2.840214, 5.943938, 8.965743], [0.123425, 9.845803, -0.068543], [0.093217, 9.768248, 2.976782], [0.089873, 9.762572, 5.964024], [0.096901, 9.786886, 8.938712], [2.722043, 9.938109, 2.968185], [2.728036, 9.91802, 5.964024], [2.731994, 9.927866, 8.968728], [4.299594, 0.041698, 1.468246], [4.297626, 0.031885, 4.473018], [4.306061, 0.043125, 7.462715], [1.598559, 3.904811, 1.477536], [1.61184, 3.928555, 4.473018], [1.605888, 3.918326, 7.451104], [1.534777, 3.817083, 10.322256], [4.13226, 4.036553, 1.514041], [4.146273, 4.044425, 4.473018], [4.148512, 4.03873, 7.424845], [-1.302489, 7.880017, 1.540071], [-1.262339, 7.855344, 4.473018], [-1.266939, 7.857868, 7.445339], [-1.265251, 7.916492, 10.381717], [1.293228, 7.999998, 1.519642], [1.272094, 7.971214, 4.473018], [1.277471, 7.981252, 7.45109], [-1.420313, 11.84357, 1.467901], [-1.413692, 11.867884, 4.473018], [-1.410324, 11.857127, 7.457325], [-1.435625, 11.868937, 10.464909], [2.954708, 4.045298, 0.047903], [2.97011, 4.07115, 2.998234], [2.977465, 4.0897, 5.964024], [2.960866, 4.052304, 8.880044], [-0.089713, 7.824617, 2.99533], [-0.093531, 7.810069, 5.964024], [-0.078468, 7.853382, 8.915538], [1.366383, 1.881387, 1.444423], [1.386395, 1.920402, 4.473018], [1.374273, 1.892009, 7.478606], [1.520611, 10.004885, 1.450823], [1.497539, 9.979367, 4.473018], [1.504403, 9.998955, 7.466107], [1.520539, 10.010329, 10.485094], [4.341304, 1.068245, -0.059034], [4.351105, 1.093567, 2.970919], [4.353545, 1.100213, 5.964024], [4.352533, 1.096534, 8.971753], [-1.465244, 10.799281, 2.975537], [-1.469611, 10.799557, 5.964024], [-1.465864, 10.810856, 8.96696], [-0.029695, 4.869304, 1.492604], [-0.017654, 4.879998, 4.473018], [-0.021182, 4.888373, 7.456474], [2.886882, 6.995498, 1.484717], [2.901588, 7.019771, 4.473018], [2.899609, 7.015993, 7.460521], [2.907508, 7.090341, 10.412931], [0.183073, 1.85964, 11.975542], [0.168385, 1.797324, 15.018882], [0.168173, 1.845599, 18.072562], [2.692677, 1.918327, 11.968739], [2.676492, 1.885852, 15.018882], [2.687326, 1.904244, 18.069368], [2.76467, 2.082446, -0.063168], [0.058733, 5.911679, 11.943877], [0.101921, 5.971237, 15.018882], [0.055505, 5.91528, 18.105465], [2.861845, 6.166427, 11.992009], [2.877726, 6.171885, 15.018882], [2.850156, 6.149177, 18.044286], [2.837178, 5.953674, -0.043615], [0.128894, 9.861149, 12.003456], [0.150433, 9.895926, 15.018882], [0.142944, 9.878729, 18.082669], [2.706878, 9.946857, 12.041412], [2.669396, 9.965384, 15.018882], [2.668664, 9.980784, 18.058181], [2.699574, 9.948151, -0.103687], [1.370147, 11.919029, 10.45721], [1.37332, 11.866156, 13.49034], [1.371706, 11.86549, 16.546162], [1.367791, 11.868662, 19.591355], [1.475436, 3.756166, 13.476548], [1.455451, 3.747541, 16.546162], [1.528925, 3.80374, 19.715714], [4.241417, 3.994691, 10.23075], [4.348393, 3.915196, 13.469442], [4.353559, 3.930125, 16.546162], [4.222424, 3.989601, 19.809136], [-1.249695, 7.97371, 13.487538], [-1.253435, 7.993791, 16.546162], [-1.296035, 7.930024, 19.604621], [1.28732, 8.025028, 10.402417], [1.310151, 8.122635, 13.494508], [1.32142, 8.135084, 16.546162], [1.316552, 8.086551, 19.588821], [-1.457084, 11.852106, 13.503652], [-1.465268, 11.826203, 16.546162], [-1.436105, 11.877584, 19.580512], [2.991677, 4.073027, 11.903416], [2.962208, 4.046652, 15.018882], [2.986498, 4.053734, 18.122699], [-0.089053, 7.866967, 11.937475], [-0.058073, 7.921743, 15.018882], [-0.073507, 7.879487, 18.092349], [-0.104783, 7.858682, 0.005833], [1.357531, 1.843056, 10.481075], [1.309841, 1.801875, 13.508242], [1.294874, 1.770727, 16.546162], [1.34699, 1.838452, 19.569066], [1.499231, 10.02697, 13.513444], [1.508386, 10.041201, 16.546162], [1.497571, 10.013411, 19.560228], [4.346973, 1.026895, 11.990637], [4.322955, 0.992035, 15.018882], [4.33723, 0.995382, 18.068036], [-1.481594, 10.827605, 11.986467], [-1.496774, 10.805532, 15.018882], [-1.492715, 10.810107, 18.075685], [-1.486369, 10.814374, -0.054473], [0.012657, 4.89493, 10.393725], [0.036721, 4.924363, 13.495377], [0.034747, 4.939457, 16.546162], [0.001979, 4.872297, 19.644298], [2.91179, 7.199575, 13.500037], [2.918167, 7.19427, 16.546162], [2.887282, 7.084508, 19.620275]]}}, "run_times": ["r²SCAN relaxation of a strained layer in the DFT code, 2 runs (20 atoms): 44 to 96 s each on 16 vCPUs (AMD EPYC, Intel Xeon).", "r²SCAN bands and permittivity of a strained layer in the DFT code, 2 runs (20 atoms): 293 to 376 s each on 16 vCPUs (AMD EPYC).", "r²SCAN, HSE06, dielectric-dependent hybrid and spin–orbit levels of a strained layer in the DFT code, 2 runs (20 atoms): 68 to 109 s each on 16 vCPUs (AMD EPYC).", "r²SCAN relaxation of the superlattice (140 atoms): 109 s on 16 vCPUs (AMD EPYC)."]}